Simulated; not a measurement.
{"formula": "YZn5", "space_group": "P6/mmm", "property": "relaxed structure and formation energy", "method": {"name": "r²SCAN", "program": "dft", "known_error": "On alloys and other crystals with few anions or none in our tests, it missed measured formation enthalpies by 0.05 eV per atom and volumes by 1.5% on average. Its competing phases and elements may have used any of our builds. Put on one zero, their energies agreed within 0.13 meV per atom in nine of ten, but about one magnetic run in fifty ended in another state."}, "notes": ["The hull is built from a list of measured and predicted phases of these elements, in the same method. Most of those were relaxed by a learned potential and then loosely by DFT, which in a few left the potential's cell as it was.", "In our tests the cohesive energies of 22 transition metals missed by 0.4 eV per atom on average, and a compound carries its elements' errors in proportion.", "The states at the Fermi level are averaged over about 0.1 eV.", "A label such as Zn1 counts that element's sites, in the structure's order.", "The formation energy is relative to hcp Y (ferromagnetic in r²SCAN, unlike the real metal; the moments lower that metal by about 40 meV per Y atom) and hcp Zn."], "structure": {"cell": {"a": 4.219, "c": 6.671}, "sites": [["Y", "1a", 0, 0, 0], ["Zn", "1b", 0, 0, 0.5], ["Zn", "4h", "1/3", "2/3", 0.2943]], "relaxed_in": "r²SCAN", "before_relaxation": {"source": "a calculated one from the Alexandria database", "space_group": "C2/m", "cell": {"a": 4.448, "b": 7.502, "c": 6.37, "beta": 93.7}, "sites": [["Y", "2a", 0, 0, 0], ["Zn", "2c", 0, 0, 0.5], ["Zn", "8j", 0.0293, 0.3316, 0.278]]}}, "values": {"formation_energy_eV_per_atom": -0.28, "energy_above_hull_meV_per_atom": 65, "cohesive_energy_eV_per_atom": 2.19, "band_gap_eV": 0.0, "states_at_fermi_level_per_eV_per_atom": 0.38, "unenhanced_sommerfeld_coefficient_mJ_per_K2_per_mol_of_atoms": 0.89, "density_g_per_cm3": 6.72, "volume_Å3_per_atom": 17.14, "magnetic_order": "none", "dimensions_of_bonding": 3, "is_polar": false, "nearest_neighbours_Å": {"Zn–Zn": 2.44, "Y–Zn": 3.13}, "neighbours": {"Y": "14 Zn (12 at 3.13 and 2 at 3.34 Å)", "Zn1": "12 Zn at 2.80 Å and 2 Y at 3.34 Å", "Zn2": "7 Zn (3 at 2.44, 1 at 2.74 and 3 at 2.80 Å) and 3 Y at 3.13 Å"}, "lowest_mixture_of_other_formulas": [{"formula": "Y3Zn22", "space_group": "I4_1/amd", "share_of_atoms": 0.505, "formation_energy_eV_per_atom": -0.3, "structure_is_by_analogy": true}, {"formula": "Y3Zn11", "space_group": "Immm", "share_of_atoms": 0.495, "formation_energy_eV_per_atom": -0.381, "structure_is_from": "the Materials Project"}], "energy_above_that_mixture_meV_per_atom": 60}, "measured": ["Measured: volume 17.00 Å³/atom (diffraction)."], "notes_on_the_results": {"notes": ["DFT reaches this structure both by itself and after a learned potential has taken the relaxation's first steps. No distortion of lower symmetry was looked for, except any that an order of spins or orbitals brings, so the crystal may be unstable against one.", "The crystal's relaxation began in space group C2/m with 6 atoms in the primitive cell, and ended within 0.03 Å of the higher symmetry of space group P6/mmm.", "The crystal lies 65 meV per atom above another structure of this formula, one from the Materials Project in space group P6/mmm too but with its atoms arranged differently. That structure has a formation energy of −0.345 eV per atom and 16.5 Å³ per atom, and is listed with 6 atoms in its primitive cell. On its own mesh of k-points, that structure's gap is zero in r²SCAN.", "No lower state came from starting with parallel or opposed spins."]}, "run_times": {"relaxation_and_ground_state": ["The learned potential PET-MAD, first guess at the structure, which DFT may not use (6 atoms): 10 s on 4 vCPUs (AMD EPYC).", "r²SCAN single point, 8 runs (6 atoms): from 10 s (320 k-points, light settings) to 22 s (320 k-points, spin-polarised, light settings) on 4 vCPUs (Intel Xeon), summing to 2.0 min.", "r²SCAN single point, 3 runs (12 atoms, spin-polarised, light settings): from 8 s to 20 s (both of those: 180 k-points) on 16 vCPUs (Intel Xeon), summing to 41 s.", "r²SCAN relaxation, 5 runs (6 atoms): from 9 s (375 k-points, 4 steps) to 30 s (1,008 k-points, 5 steps) on 16 vCPUs (Intel Xeon), summing to 81 s.", "r²SCAN relaxation (6 atoms, 144 k-points, 5 steps): 13 s on 4 vCPUs (Intel Xeon).", "r²SCAN single point with band energies (6 atoms, 432 k-points, bands at 547 k-points): 14 s on 16 vCPUs (Intel Xeon).", "Together these used 46 vCPU-minutes."]}}